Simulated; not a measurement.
{"material": "amorphous Sb₃₅Ge₇S₅₀Se₈", "nominal_atomic_percent": {"Ge": 7.0, "S": 50.0, "Sb": 35.0, "Se": 8.0}, "how_its_cells_were_made": "A learned potential (a NEP) cooled 6 melts of about 100 atoms (starting temperature 1200 K) at 0.7 K/ps, under 0.3 GPa, and another, PET-MAD, annealed them. VASP, in r²SCAN+rVV10 without spin, then relaxed each glass's atoms and volume at 0 K. The melts were cooled under a load, which was chosen to bring six trial glasses near their measured densities. So fast a quench leaves more disorder than a real glass has, and the composition may really crystallise or unmix.", "cell": "Number 1 of 6. One cell's values scatter about the glass's.", "atoms_in_the_cell": {"Ge": 7, "S": 49, "Sb": 34, "Se": 8}, "structure": {"method": "A learned potential's quench, last relaxed in r²SCAN+rVV10 by our DFT code.", "cubic_cell_side_angstrom": 14.076, "positions_angstrom": {"Ge": [[1.09, 3.31, 1.57], [2.24, 13.97, 0.68], [8.42, 8.13, 7.65], [7.7, 4.48, 12.63], [13.86, 9.63, 12.66], [4.52, 13.61, 11.71], [12.58, 11.69, 7.96]], "S": [[2.83, 0.64, 12.71], [7.38, 2.54, 2.1], [1.84, 8.46, 4.95], [12.11, 11.51, 10.09], [7.87, 6.46, 6.26], [10.8, 11.82, 6.66], [10.95, 3.6, 13.62], [10.73, 5.97, 11.15], [4.55, 3.58, 0.49], [14.03, 13.32, 7.49], [7.45, 8.03, 9.64], [7.9, 7.67, 1.53], [2.6, 6.31, 13.29], [4.95, 1.0, 10.06], [0.85, 8.9, 0.42], [5.03, 7.5, 3.78], [10.85, 0.54, 8.74], [0.91, 3.21, 13.49], [2.08, 5.08, 2.47], [13.46, 9.76, 7.22], [7.67, 13.44, 7.2], [0.64, 11.56, 12.08], [9.93, 10.34, 2.5], [8.1, 2.78, 6.05], [0.06, 13.48, 0.92], [2.84, 2.99, 7.92], [8.4, 3.23, 10.85], [6.33, 0.32, 4.21], [3.97, 8.14, 10.8], [11.99, 6.44, 5.4], [4.65, 3.27, 4.82], [3.53, 13.48, 7.17], [6.42, 13.13, 12.74], [12.2, 7.07, 1.98], [13.55, 3.83, 7.34], [8.6, 10.57, 13.52], [1.8, 6.6, 8.14], [11.6, 13.51, 3.18], [10.36, 4.55, 8.18], [8.37, 13.49, 1.72], [11.78, 9.69, 13.48], [10.53, 8.4, 8.21], [7.82, 9.88, 6.41], [5.39, 9.53, 13.89], [8.73, 11.5, 9.88], [3.95, 11.61, 10.88], [2.44, 1.56, 2.24], [9.65, 4.89, 2.79], [4.9, 10.95, 4.49]], "Sb": [[5.88, 1.63, 6.26], [3.74, 13.05, 3.96], [2.43, 2.44, 5.54], [10.28, 0.76, 4.89], [10.34, 7.11, 3.59], [7.22, 4.7, 3.32], [2.68, 0.81, 9.04], [6.44, 10.72, 12.01], [5.69, 6.55, 1.52], [13.96, 0.45, 3.19], [11.5, 4.14, 6.02], [5.26, 7.04, 9.03], [6.88, 11.34, 8.23], [8.77, 14.0, 9.99], [1.02, 4.85, 4.73], [1.75, 11.74, 6.79], [3.14, 6.55, 5.81], [9.95, 5.83, 13.48], [11.24, 9.46, 6.11], [2.81, 10.69, 13.0], [8.16, 12.85, 4.78], [13.49, 5.91, 8.77], [10.88, 3.5, 11.14], [9.89, 1.34, 2.11], [3.41, 9.35, 3.27], [7.31, 10.05, 1.51], [12.32, 13.93, 10.6], [3.69, 4.34, 12.39], [2.32, 8.9, 9.16], [10.22, 12.04, 0.79], [12.73, 9.44, 1.68], [7.96, 4.5, 7.84], [6.55, 2.39, 13.86], [0.24, 5.76, 12.83]], "Se": [[4.4, 8.95, 7.45], [1.32, 11.82, 4.23], [5.88, 5.89, 12.01], [10.27, 14.07, 12.19], [0.07, 7.97, 11.0], [3.76, 12.34, 1.37], [0.26, 4.33, 10.62], [13.06, 2.88, 2.6]]}}, "density": {"method": "The volume that VASP's r²SCAN+rVV10 gave after the learned potential's quench.", "known_error": "It was about 4% under the measured density in 32 chalcogenide glasses and films.", "g_per_cm3": 4.08}, "thermal_conductivity": {"method": "Calculated by the harmonic theory of Allen and Feldman, in r²SCAN+rVV10 without spin, by our plane-wave PAW DFT code. That relaxed the cell's atoms again at its volume, to 0.003 eV/Å, and found its force constants by perturbation theory, at 300 eV and Γ. They were interpolated to 4×4×4 wavevectors, with the long-ranged forces of the Born charges. A mode's diffusivity sums its couplings to the others by the heat flux, and we gave that sum's delta function a Gaussian's standard deviation of 0.48 meV, which is four spacings of the lower half of the modes. The modes have Bose–Einstein statistics, and the structure is frozen at every temperature. Anharmonicity, the long free paths of sound waves, any electrons' heat and a film's interfaces are left out.", "known_error": "It usually reads low, and it failed its check on changes. For about 35 chalcogenide glasses and films at room temperature, it gave a median of about 0.75 of the measured value, and 0.6 to 1.15 for eight in ten. Most bulk selenides read about 0.7, as did Ge₂Sb₂Te₅, the best-measured film, while one laboratory's films and two Te-rich glasses mostly read high. It followed the changes among bulk Ge–Ga–Se glasses, but among like tellurides it did worse than assuming none. Other temperatures are unchecked, and many such glasses soften or crystallise below 600 K.", "at_300_k_w_per_m_k": 0.186, "along_x_y_and_z_at_300_k_w_per_m_k": [0.191, 0.182, 0.184], "by_temperature_w_per_m_k": {"100 K": 0.154, "150 K": 0.17, "200 K": 0.178, "250 K": 0.183, "300 K": 0.186, "400 K": 0.188, "500 K": 0.19, "600 K": 0.19}}, "dielectric_response": {"method": "Perturbation theory in r²SCAN+rVV10 by our DFT code, on one shifted k-point, with the ions' part from the harmonic modes at Γ. One soft mode can dominate that part in a cell.", "known_error": "These weren't checked against measurements, and defect levels in a quenched cell's gap can inflate them. In 99 chalcogenide cells the electronic constant was a median 6% above that of a method in VASP, and the static one 9%. In this cell, the program warned that the k-points may be too few for this response.", "electronic_dielectric_constant": 8.56, "static_dielectric_constant": 20.4, "mean_born_charges_e": {"Ge": 2.68, "S": -1.89, "Sb": 2.6, "Se": -1.8}}, "run_times": ["r²SCAN+rVV10 relaxation, perturbation theory with a field and Allen–Feldman sums in our DFT code (98 atoms): 622 s on 16 vCPUs (AMD EPYC)."]}